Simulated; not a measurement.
{"material": "amorphous Ta₀.₈Al₀.₂O₂.₃ on 4H-SiC", "family": "amorphous insulators on GaN and silicon carbide", "design": {"channel": "4H-SiC", "host": "Ta", "guest": "Al", "share": 0.2, "nitrogen": 0}, "what": "one periodic stack of amorphous Ta₀.₈Al₀.₂O₂.₃ and 4H-SiC(0001), with two interfaces", "formula": "Al6Ta24C120H24O81Si120", "method": "Quenched from the melt with the learned potential PET-MAD, and partly relaxed in r²SCAN with the channel's inner planes held. The barriers use this stack's line-up, HSE06 edges for the channel, and dielectric-dependent PBE0 edges for the vibrating glass. The channel is two mirrored halves, whose backs are capped with hydrogen and face each other across a gap.", "check_against_measurements": {"summary": "Barriers for holes were compared with 18 photoemission values from three groups, mostly of simple oxides on GaN. A change of insulator within one group's values was 0.63 eV off, against 1.03 eV for predicting no change, but among the metal oxides alone it was hardly better than predicting no change. Barriers for electrons failed the same check (1.6 eV off, no better than no change), and oxynitrides, the interface's own dipole and the other properties are unchecked.", "properties": {"barrier for holes": {"bar": "missed, with an error in a change of 0.63 eV, where 0.5 was allowed and predicting no change gives 1.03", "least_change_taken_as_resolved": "0.65 eV"}}, "failed": {"barrier for electrons": "an error in a change of 1.63 eV, against a bar of 0.50 and 1.60 for predicting no change"}}, "known_limit": "Against 12 measured cases on GaN and SiC, ten of this method's conduction edges were within about 0.8 eV, as often high as low. MgO's was about 3 eV too low, and that of an oxide of Al and Ti 1.5 eV too high. So a change in the barrier for electrons between insulators was no better than predicting none.", "caveats": ["By our own rule, a cell is partly crystallised if its cations' strongest Bragg peak is over half a perfect crystal's. Glassy ones have 0.15 to 0.4 of it, and some lie between.", "The hybrid's gaps of these glasses can miss those of real films by about 2 eV either way. Silica's is 9.9 eV against a measured 8.9 (Afanas'ev and Stesmans, 2000), and MgO's barriers on GaN are 2.3 eV for holes and 0.1 for electrons, against a measured 1.2 and 2.8 (Supardan and colleagues, 2019)."], "quench_ps": 13.8, "partly_crystallised": false, "strongest_bragg_peak_of_the_cations": 0.372, "barriers_ev": {"electrons": 0.84, "holes": 1.692}, "r2scan_gap_at_one_k_point_ev": 2.505, "largest_force_left_ev_angstrom": 0.077, "structure_from_learned_potential": {"lattice_angstrom": [[9.228, 5.328, 0.0], [-9.228, 5.328, 0.0], [0.0, 0.0, 47.567]], "sites_fractional": [["Si", 0.9982, 0.5086, 0.5759], ["Si", 0.1672, 0.8373, 0.5734], ["Si", 0.0007, 0.0022, 0.5746], ["Si", 0.1682, 0.336, 0.5775], ["Si", 0.3249, 0.6648, 0.579], ["Si", 0.3321, 0.1666, 0.5738], ["Si", 0.4991, 0.5012, 0.5759], ["Si", 0.6653, 0.8355, 0.5765], ["Si", 0.5005, 0.0076, 0.5785], ["Si", 0.6706, 0.338, 0.5754], ["Si", 0.8331, 0.6729, 0.5756], ["Si", 0.8386, 0.1755, 0.5784], ["C", 0.1659, 0.6695, 0.5625], ["C", 0.3356, 0.0028, 0.5618], ["C", 0.1659, 0.1702, 0.5623], ["C", 0.3324, 0.5024, 0.5639], ["C", 0.496, 0.8349, 0.5658], ["C", 0.5012, 0.3349, 0.5629], ["C", 0.6646, 0.6688, 0.5629], ["C", 0.8332, 0.0049, 0.5638], ["C", 0.6699, 0.1697, 0.5638], ["C", 0.8328, 0.5058, 0.5623], ["C", 0.9994, 0.8362, 0.5615], ["C", 0.0031, 0.3403, 0.5641], ["Si", 0.1668, 0.6666, 0.5231], ["Si", 0.3343, 0.0005, 0.5227], ["Si", 0.1662, 0.1675, 0.5228], ["Si", 0.3328, 0.5006, 0.5238], ["Si", 0.4987, 0.8334, 0.5245], ["Si", 0.5005, 0.3337, 0.5231], ["Si", 0.666, 0.6669, 0.5232], ["Si", 0.833, 0.0013, 0.5236], ["Si", 0.6674, 0.1667, 0.5238], ["Si", 0.8333, 0.5011, 0.5229], ["Si", 0.9996, 0.8336, 0.5225], ["Si", 0.0007, 0.3344, 0.5238], ["C", 0.1667, 0.5, 0.5101], ["C", 0.3333, 0.8333, 0.5101], ["C", 0.1667, 1.0, 0.5101], ["C", 0.3333, 0.3333, 0.5101], ["C", 0.5, 0.6667, 0.5101], ["C", 0.5, 0.1667, 0.5101], ["C", 0.6667, 0.5, 0.5101], ["C", 0.8333, 0.8333, 0.5101], ["C", 0.6667, 1.0, 0.5101], ["C", 0.8333, 0.3333, 0.5101], ["C", 0.0, 0.6667, 0.5101], ["C", 0.0, 0.1667, 0.5101], ["Si", 0.1667, 0.5, 0.4702], ["Si", 0.3333, 0.8333, 0.4702], ["Si", 0.1667, 1.0, 0.4702], ["Si", 0.3333, 0.3333, 0.4702], ["Si", 0.5, 0.6667, 0.4702], ["Si", 0.5, 0.1667, 0.4702], ["Si", 0.6667, 0.5, 0.4702], ["Si", 0.8333, 0.8333, 0.4702], ["Si", 0.6667, 1.0, 0.4702], ["Si", 0.8333, 0.3333, 0.4702], ["Si", 0.0, 0.6667, 0.4702], ["Si", 0.0, 0.1667, 0.4702], ["C", 0.1667, 0.6667, 0.457], ["C", 0.3333, 0.0, 0.457], ["C", 0.1667, 0.1667, 0.457], ["C", 0.3333, 0.5, 0.457], ["C", 0.5, 0.8333, 0.457], ["C", 0.5, 0.3333, 0.457], ["C", 0.6667, 0.6667, 0.457], ["C", 0.8333, 0.0, 0.457], ["C", 0.6667, 0.1667, 0.457], ["C", 0.8333, 0.5, 0.457], ["C", 0.0, 0.8333, 0.457], ["C", 0.0, 0.3333, 0.457], ["Si", 0.1667, 0.6667, 0.4173], ["Si", 0.3333, 0.0, 0.4173], ["Si", 0.1667, 0.1667, 0.4173], ["Si", 0.3333, 0.5, 0.4173], ["Si", 0.5, 0.8333, 0.4173], ["Si", 0.5, 0.3333, 0.4173], ["Si", 0.6667, 0.6667, 0.4173], ["Si", 0.8333, 0.0, 0.4173], ["Si", 0.6667, 0.1667, 0.4173], ["Si", 0.8333, 0.5, 0.4173], ["Si", 0.0, 0.8333, 0.4173], ["Si", 0.0, 0.3333, 0.4173], ["C", 1.0, 0.5, 0.4042], ["C", 0.1667, 0.8333, 0.4042], ["C", 0.0, 0.0, 0.4042], ["C", 0.1667, 0.3333, 0.4042], ["C", 0.3333, 0.6667, 0.4042], ["C", 0.3333, 0.1667, 0.4042], ["C", 0.5, 0.5, 0.4042], ["C", 0.6667, 0.8333, 0.4042], ["C", 0.5, 1.0, 0.4042], ["C", 0.6667, 0.3333, 0.4042], ["C", 0.8333, 0.6667, 0.4042], ["C", 0.8333, 0.1667, 0.4042], ["Si", 1.0, 0.5, 0.3644], ["Si", 0.1667, 0.8333, 0.3644], ["Si", 0.0, 0.0, 0.3644], ["Si", 0.1667, 0.3333, 0.3644], ["Si", 0.3333, 0.6667, 0.3644], ["Si", 0.3333, 0.1667, 0.3644], ["Si", 0.5, 0.5, 0.3644], ["Si", 0.6667, 0.8333, 0.3644], ["Si", 0.5, 1.0, 0.3644], ["Si", 0.6667, 0.3333, 0.3644], ["Si", 0.8333, 0.6667, 0.3644], ["Si", 0.8333, 0.1667, 0.3644], ["C", 0.1667, 0.6667, 0.3511], ["C", 0.3333, 0.0, 0.3511], ["C", 0.1667, 0.1667, 0.3511], ["C", 0.3333, 0.5, 0.3511], ["C", 0.5, 0.8333, 0.3511], ["C", 0.5, 0.3333, 0.3511], ["C", 0.6667, 0.6667, 0.3511], ["C", 0.8333, 0.0, 0.3511], ["C", 0.6667, 0.1667, 0.3511], ["C", 0.8333, 0.5, 0.3511], ["C", 0.0, 0.8333, 0.3511], ["C", 0.0, 0.3333, 0.3511], ["H", 0.1667, 0.6667, 0.3286], ["H", 0.3333, 0.0, 0.3286], ["H", 0.1667, 0.1667, 0.3286], ["H", 0.3333, 0.5, 0.3286], ["H", 0.5, 0.8333, 0.3286], ["H", 0.5, 0.3333, 0.3286], ["H", 0.6667, 0.6667, 0.3286], ["H", 0.8333, 0.0, 0.3286], ["H", 0.6667, 0.1667, 0.3286], ["H", 0.8333, 0.5, 0.3286], ["H", 0.0, 0.8333, 0.3286], ["H", 0.0, 0.3333, 0.3286], ["Si", 0.0011, 0.5027, 0.0001], ["Si", 0.1704, 0.8365, 0.0013], ["Si", 0.9945, 0.9953, 0.9995], ["Si", 0.1656, 0.3353, 0.999], ["Si", 0.3314, 0.6671, 0.0009], ["Si", 0.3294, 0.1683, 0.0003], ["Si", 0.4949, 0.4967, 1.0], ["Si", 0.6645, 0.8366, 0.9997], ["Si", 0.4974, 0.0052, 0.9999], ["Si", 0.6638, 0.3373, 0.0], ["Si", 0.8321, 0.6666, 0.9998], ["Si", 0.8296, 0.1677, 0.001], ["C", 0.1662, 0.6677, 0.014], ["C", 0.3337, 0.0043, 0.0139], ["C", 0.1607, 0.1658, 0.0126], ["C", 0.3315, 0.5005, 0.0134], ["C", 0.4983, 0.8367, 0.0125], ["C", 0.4976, 0.3339, 0.014], ["C", 0.664, 0.6674, 0.0122], ["C", 0.8311, 0.0006, 0.0134], ["C", 0.6639, 0.1697, 0.0132], ["C", 0.8334, 0.5016, 0.0128], ["C", 0.9994, 0.832, 0.013], ["C", 0.999, 0.3344, 0.0125], ["Si", 0.1664, 0.6667, 0.0533], ["Si", 0.3339, 0.0012, 0.0532], ["Si", 0.1653, 0.1665, 0.0525], ["Si", 0.333, 0.4997, 0.053], ["Si", 0.4999, 0.8341, 0.0527], ["Si", 0.4996, 0.3333, 0.0531], ["Si", 0.666, 0.6667, 0.0525], ["Si", 0.8332, 0.0001, 0.0529], ["Si", 0.6657, 0.1672, 0.0529], ["Si", 0.8334, 0.5004, 0.0528], ["Si", 0.9998, 0.833, 0.0528], ["Si", 0.0002, 0.3335, 0.0527], ["C", 0.1667, 0.5, 0.0661], ["C", 0.3333, 0.8333, 0.0661], ["C", 0.1667, 1.0, 0.0661], ["C", 0.3333, 0.3333, 0.0661], ["C", 0.5, 0.6667, 0.0661], ["C", 0.5, 0.1667, 0.0661], ["C", 0.6667, 0.5, 0.0661], ["C", 0.8333, 0.8333, 0.0661], ["C", 0.6667, 1.0, 0.0661], ["C", 0.8333, 0.3333, 0.0661], ["C", 0.0, 0.6667, 0.0661], ["C", 0.0, 0.1667, 0.0661], ["Si", 0.1667, 0.5, 0.1059], ["Si", 0.3333, 0.8333, 0.1059], ["Si", 0.1667, 1.0, 0.1059], ["Si", 0.3333, 0.3333, 0.1059], ["Si", 0.5, 0.6667, 0.1059], ["Si", 0.5, 0.1667, 0.1059], ["Si", 0.6667, 0.5, 0.1059], ["Si", 0.8333, 0.8333, 0.1059], ["Si", 0.6667, 1.0, 0.1059], ["Si", 0.8333, 0.3333, 0.1059], ["Si", 0.0, 0.6667, 0.1059], ["Si", 0.0, 0.1667, 0.1059], ["C", 0.1667, 0.6667, 0.1191], ["C", 0.3333, 0.0, 0.1191], ["C", 0.1667, 0.1667, 0.1191], ["C", 0.3333, 0.5, 0.1191], ["C", 0.5, 0.8333, 0.1191], ["C", 0.5, 0.3333, 0.1191], ["C", 0.6667, 0.6667, 0.1191], ["C", 0.8333, 0.0, 0.1191], ["C", 0.6667, 0.1667, 0.1191], ["C", 0.8333, 0.5, 0.1191], ["C", 0.0, 0.8333, 0.1191], ["C", 0.0, 0.3333, 0.1191], ["Si", 0.1667, 0.6667, 0.1588], ["Si", 0.3333, 0.0, 0.1588], ["Si", 0.1667, 0.1667, 0.1588], ["Si", 0.3333, 0.5, 0.1588], ["Si", 0.5, 0.8333, 0.1588], ["Si", 0.5, 0.3333, 0.1588], ["Si", 0.6667, 0.6667, 0.1588], ["Si", 0.8333, 0.0, 0.1588], ["Si", 0.6667, 0.1667, 0.1588], ["Si", 0.8333, 0.5, 0.1588], ["Si", 0.0, 0.8333, 0.1588], ["Si", 0.0, 0.3333, 0.1588], ["C", 1.0, 0.5, 0.1719], ["C", 0.1667, 0.8333, 0.1719], ["C", 0.0, 0.0, 0.1719], ["C", 0.1667, 0.3333, 0.1719], ["C", 0.3333, 0.6667, 0.1719], ["C", 0.3333, 0.1667, 0.1719], ["C", 0.5, 0.5, 0.1719], ["C", 0.6667, 0.8333, 0.1719], ["C", 0.5, 1.0, 0.1719], ["C", 0.6667, 0.3333, 0.1719], ["C", 0.8333, 0.6667, 0.1719], ["C", 0.8333, 0.1667, 0.1719], ["Si", 1.0, 0.5, 0.2117], ["Si", 0.1667, 0.8333, 0.2117], ["Si", 0.0, 0.0, 0.2117], ["Si", 0.1667, 0.3333, 0.2117], ["Si", 0.3333, 0.6667, 0.2117], ["Si", 0.3333, 0.1667, 0.2117], ["Si", 0.5, 0.5, 0.2117], ["Si", 0.6667, 0.8333, 0.2117], ["Si", 0.5, 1.0, 0.2117], ["Si", 0.6667, 0.3333, 0.2117], ["Si", 0.8333, 0.6667, 0.2117], ["Si", 0.8333, 0.1667, 0.2117], ["C", 0.1667, 0.6667, 0.225], ["C", 0.3333, 0.0, 0.225], ["C", 0.1667, 0.1667, 0.225], ["C", 0.3333, 0.5, 0.225], ["C", 0.5, 0.8333, 0.225], ["C", 0.5, 0.3333, 0.225], ["C", 0.6667, 0.6667, 0.225], ["C", 0.8333, 0.0, 0.225], ["C", 0.6667, 0.1667, 0.225], ["C", 0.8333, 0.5, 0.225], ["C", 0.0, 0.8333, 0.225], ["C", 0.0, 0.3333, 0.225], ["H", 0.1667, 0.6667, 0.2475], ["H", 0.3333, 0.0, 0.2475], ["H", 0.1667, 0.1667, 0.2475], ["H", 0.3333, 0.5, 0.2475], ["H", 0.5, 0.8333, 0.2475], ["H", 0.5, 0.3333, 0.2475], ["H", 0.6667, 0.6667, 0.2475], ["H", 0.8333, 0.0, 0.2475], ["H", 0.6667, 0.1667, 0.2475], ["H", 0.8333, 0.5, 0.2475], ["H", 0.0, 0.8333, 0.2475], ["H", 0.0, 0.3333, 0.2475], ["O", 0.6544, 0.6455, 0.9259], ["O", 0.1923, 0.614, 0.7552], ["O", 0.4988, 0.0289, 0.6121], ["O", 0.8483, 0.1933, 0.8189], ["Ta", 0.54, 0.9983, 0.8755], ["O", 0.6918, 0.3496, 0.6096], ["O", 0.9267, 0.0623, 0.7245], ["O", 0.2369, 0.7067, 0.8113], ["Ta", 0.6772, 0.043, 0.9378], ["Ta", 0.8243, 0.8339, 0.635], ["Ta", 0.8082, 0.3553, 0.8242], ["O", 0.8569, 0.9184, 0.8424], ["O", 0.9889, 0.5263, 0.6103], ["Al", 0.1287, 0.5612, 0.7893], ["Ta", 0.7649, 0.6108, 0.6926], ["O", 0.3879, 0.2295, 0.8597], ["O", 0.2498, 0.2967, 0.7218], ["O", 0.9496, 0.4895, 0.8009], ["O", 0.4085, 0.857, 0.8532], ["O", 0.2059, 0.3755, 0.8543], ["O", 0.8647, 0.0152, 0.6512], ["O", 0.6703, 0.8505, 0.9649], ["O", 0.7691, 0.4642, 0.9114], ["O", 0.7744, 0.7491, 0.7213], ["Ta", 0.1462, 0.8268, 0.6913], ["O", 0.4564, 0.3245, 0.9208], ["O", 0.4312, 0.8569, 0.7707], ["O", 0.6955, 0.9591, 0.8751], ["O", 0.0488, 0.2321, 0.6819], ["O", 0.2002, 0.8495, 0.9677], ["O", 0.6634, 0.3549, 0.9659], ["O", 0.3737, 0.3063, 0.8063], ["Ta", 0.1358, 0.3548, 0.8911], ["O", 0.8627, 0.2024, 0.6128], ["O", 0.046, 0.122, 0.8085], ["O", 0.8002, 0.4907, 0.665], ["O", 0.2891, 0.6426, 0.6127], ["O", 0.4794, 0.4719, 0.9656], ["O", 0.2815, 0.5169, 0.9133], ["Ta", 0.3927, 0.4805, 0.7117], ["O", 0.3219, 0.995, 0.6579], ["O", 0.4507, 0.598, 0.7445], ["Ta", 0.3663, 0.7299, 0.7367], ["Ta", 0.8871, 0.979, 0.8804], ["O", 0.7161, 0.1852, 0.9113], ["O", 0.9657, 0.9593, 0.9658], ["O", 0.588, 0.8817, 0.7255], ["O", 0.1507, 0.7042, 0.662], ["O", 0.5973, 0.1572, 0.8524], ["O", 0.1746, 0.3259, 0.6126], ["O", 0.3228, 0.1752, 0.9665], ["O", 0.1758, 0.4248, 0.7958], ["O", 0.2046, 0.7333, 0.9201], ["O", 0.136, 0.9961, 0.702], ["Ta", 0.3168, 0.9249, 0.9343], ["O", 0.9632, 0.6822, 0.7052], ["O", 0.9017, 0.8406, 0.9042], ["O", 0.3815, 0.4504, 0.6686], ["Ta", 0.7621, 0.9019, 0.7365], ["O", 0.005, 0.9965, 0.6094], ["Al", 0.1398, 0.5901, 0.6353], ["Ta", 0.4987, 0.2409, 0.8237], ["O", 0.8073, 0.1596, 0.9669], ["O", 0.0203, 0.512, 0.9658], ["O", 0.3729, 0.0324, 0.8134], ["O", 0.3207, 0.6042, 0.7024], ["O", 0.4977, 0.9104, 0.9184], ["O", 0.6117, 0.9193, 0.8156], ["Ta", 0.1777, 0.9871, 0.6339], ["O", 0.6822, 0.8347, 0.6108], ["O", 0.0161, 0.4216, 0.9115], ["O", 0.2842, 0.8326, 0.7155], ["O", 0.4893, 0.485, 0.6102], ["O", 0.1831, 0.1657, 0.6494], ["Ta", 0.8156, 0.8196, 0.9402], ["O", 0.0108, 0.86, 0.6543], ["O", 0.104, 0.0522, 0.8737], ["O", 0.5833, 0.4814, 0.7071], ["Al", 0.0978, 0.1393, 0.7072], ["O", 0.8875, 0.3891, 0.8613], ["Ta", 0.3742, 0.3442, 0.6381], ["O", 0.3206, 0.6606, 0.9664], ["Ta", 0.2, 0.298, 0.8166], ["O", 0.2057, 0.2524, 0.9135], ["O", 0.405, 0.0489, 0.8973], ["O", 0.8354, 0.6961, 0.6096], ["Al", 0.5041, 0.1164, 0.6437], ["O", 0.9596, 0.1829, 0.8847], ["Ta", 0.0161, 0.2074, 0.6443], ["Ta", 0.8123, 0.0074, 0.8121], ["O", 0.1833, 0.3501, 0.9644], ["O", 0.7183, 0.7047, 0.6645], ["Ta", 0.2822, 0.1401, 0.8917], ["O", 0.1984, 0.9966, 0.9237], ["O", 0.6844, 0.1915, 0.6564], ["O", 0.3185, 0.1565, 0.6081], ["O", 0.6687, 0.4163, 0.8352], ["Al", 0.8376, 0.362, 0.8962], ["Ta", 0.4092, 0.8791, 0.8092], ["Ta", 0.174, 0.5661, 0.9387], ["O", 0.0136, 0.3985, 0.6497], ["Al", 0.3193, 0.3172, 0.9472], ["O", 0.1685, 0.85, 0.6076], ["Ta", 0.6371, 0.4642, 0.9359], ["Ta", 0.8164, 0.3641, 0.6399], ["O", 0.4984, 0.0127, 0.9645], ["O", 0.8194, 0.6641, 0.9649], ["O", 0.8041, 0.9844, 0.9225], ["O", 0.6383, 0.2388, 0.7992], ["O", 0.7956, 0.9254, 0.7758], ["O", 0.4894, 0.2747, 0.6505]]}, "structure_after_r2scan": {"lattice_angstrom": [[9.228, 5.328, 0.0], [-9.228, 5.328, 0.0], [0.0, 0.0, 47.567]], "sites_fractional": [["Si", 0.9988, 0.5058, 0.5757], ["Si", 0.1675, 0.8347, 0.5733], ["Si", 0.001, 0.9993, 0.5747], ["Si", 0.1689, 0.3331, 0.5772], ["Si", 0.3255, 0.662, 0.5787], ["Si", 0.3316, 0.1633, 0.5737], ["Si", 0.4994, 0.4984, 0.5757], ["Si", 0.6655, 0.8327, 0.5765], ["Si", 0.5007, 0.0048, 0.5781], ["Si", 0.6708, 0.3352, 0.5752], ["Si", 0.8335, 0.6702, 0.5753], ["Si", 0.8387, 0.1725, 0.578], ["C", 0.1663, 0.6674, 0.5624], ["C", 0.3357, 0.0004, 0.5617], ["C", 0.1659, 0.1674, 0.5623], ["C", 0.3331, 0.5002, 0.5638], ["C", 0.4967, 0.8327, 0.5657], ["C", 0.5011, 0.3322, 0.5629], ["C", 0.6647, 0.6664, 0.5628], ["C", 0.8335, 0.0022, 0.5639], ["C", 0.67, 0.1673, 0.5636], ["C", 0.8331, 0.5033, 0.5623], ["C", 0.9999, 0.834, 0.5615], ["C", 0.0035, 0.3378, 0.564], ["Si", 0.1668, 0.6664, 0.5231], ["Si", 0.3343, 0.0, 0.5227], ["Si", 0.1661, 0.1669, 0.5229], ["Si", 0.3329, 0.5001, 0.5237], ["Si", 0.4988, 0.8329, 0.5245], ["Si", 0.5004, 0.333, 0.5231], ["Si", 0.6659, 0.6664, 0.5232], ["Si", 0.8331, 0.0008, 0.5237], ["Si", 0.6674, 0.1662, 0.5237], ["Si", 0.8334, 0.5008, 0.5229], ["Si", 0.9997, 0.8332, 0.5225], ["Si", 0.0009, 0.3341, 0.5238], ["C", 0.1667, 0.5, 0.5101], ["C", 0.3333, 0.8333, 0.5101], ["C", 0.1667, 1.0, 0.5101], ["C", 0.3333, 0.3333, 0.5101], ["C", 0.5, 0.6667, 0.5101], ["C", 0.5, 0.1667, 0.5101], ["C", 0.6667, 0.5, 0.5101], ["C", 0.8333, 0.8333, 0.5101], ["C", 0.6667, 1.0, 0.5101], ["C", 0.8333, 0.3333, 0.5101], ["C", 0.0, 0.6667, 0.5101], ["C", 0.0, 0.1667, 0.5101], ["Si", 0.1667, 0.5, 0.4702], ["Si", 0.3333, 0.8333, 0.4702], ["Si", 0.1667, 1.0, 0.4702], ["Si", 0.3333, 0.3333, 0.4702], ["Si", 0.5, 0.6667, 0.4702], ["Si", 0.5, 0.1667, 0.4702], ["Si", 0.6667, 0.5, 0.4702], ["Si", 0.8333, 0.8333, 0.4702], ["Si", 0.6667, 1.0, 0.4702], ["Si", 0.8333, 0.3333, 0.4702], ["Si", 0.0, 0.6667, 0.4702], ["Si", 0.0, 0.1667, 0.4702], ["C", 0.1667, 0.6667, 0.457], ["C", 0.3333, 0.0, 0.457], ["C", 0.1667, 0.1667, 0.457], ["C", 0.3333, 0.5, 0.457], ["C", 0.5, 0.8333, 0.457], ["C", 0.5, 0.3333, 0.457], ["C", 0.6667, 0.6667, 0.457], ["C", 0.8333, 0.0, 0.457], ["C", 0.6667, 0.1667, 0.457], ["C", 0.8333, 0.5, 0.457], ["C", 0.0, 0.8333, 0.457], ["C", 0.0, 0.3333, 0.457], ["Si", 0.1667, 0.6667, 0.4173], ["Si", 0.3333, 0.0, 0.4173], ["Si", 0.1667, 0.1667, 0.4173], ["Si", 0.3333, 0.5, 0.4173], ["Si", 0.5, 0.8333, 0.4173], ["Si", 0.5, 0.3333, 0.4173], ["Si", 0.6667, 0.6667, 0.4173], ["Si", 0.8333, 0.0, 0.4173], ["Si", 0.6667, 0.1667, 0.4173], ["Si", 0.8333, 0.5, 0.4173], ["Si", 0.0, 0.8333, 0.4173], ["Si", 0.0, 0.3333, 0.4173], ["C", 1.0, 0.5, 0.4042], ["C", 0.1667, 0.8333, 0.4042], ["C", 0.0, 0.0, 0.4042], ["C", 0.1667, 0.3333, 0.4042], ["C", 0.3333, 0.6667, 0.4042], ["C", 0.3333, 0.1667, 0.4042], ["C", 0.5, 0.5, 0.4042], ["C", 0.6667, 0.8333, 0.4042], ["C", 0.5, 1.0, 0.4042], ["C", 0.6667, 0.3333, 0.4042], ["C", 0.8333, 0.6667, 0.4042], ["C", 0.8333, 0.1667, 0.4042], ["Si", 1.0, 0.5, 0.3644], ["Si", 0.1667, 0.8333, 0.3644], ["Si", 0.0, 0.0, 0.3644], ["Si", 0.1667, 0.3333, 0.3644], ["Si", 0.3333, 0.6667, 0.3644], ["Si", 0.3333, 0.1667, 0.3644], ["Si", 0.5, 0.5, 0.3644], ["Si", 0.6667, 0.8333, 0.3644], ["Si", 0.5, 1.0, 0.3644], ["Si", 0.6667, 0.3333, 0.3644], ["Si", 0.8333, 0.6667, 0.3644], ["Si", 0.8333, 0.1667, 0.3644], ["C", 0.1667, 0.6667, 0.3511], ["C", 0.3333, 0.0, 0.3511], ["C", 0.1667, 0.1667, 0.3511], ["C", 0.3333, 0.5, 0.3511], ["C", 0.5, 0.8333, 0.3511], ["C", 0.5, 0.3333, 0.3511], ["C", 0.6667, 0.6667, 0.3511], ["C", 0.8333, 0.0, 0.3511], ["C", 0.6667, 0.1667, 0.3511], ["C", 0.8333, 0.5, 0.3511], ["C", 0.0, 0.8333, 0.3511], ["C", 0.0, 0.3333, 0.3511], ["H", 0.1667, 0.6667, 0.3286], ["H", 0.3333, 0.0, 0.3286], ["H", 0.1667, 0.1667, 0.3286], ["H", 0.3333, 0.5, 0.3286], ["H", 0.5, 0.8333, 0.3286], ["H", 0.5, 0.3333, 0.3286], ["H", 0.6667, 0.6667, 0.3286], ["H", 0.8333, 0.0, 0.3286], ["H", 0.6667, 0.1667, 0.3286], ["H", 0.8333, 0.5, 0.3286], ["H", 0.0, 0.8333, 0.3286], ["H", 0.0, 0.3333, 0.3286], ["Si", 0.0016, 0.4993, 0.0005], ["Si", 0.1721, 0.8336, 0.0007], ["Si", 0.9963, 0.9927, 0.9997], ["Si", 0.1653, 0.3331, 0.9999], ["Si", 0.3333, 0.6652, 0.0014], ["Si", 0.3291, 0.1682, 0.9991], ["Si", 0.496, 0.4939, 0.9994], ["Si", 0.6668, 0.8332, 0.0], ["Si", 0.4988, 0.0015, 0.9997], ["Si", 0.664, 0.3338, 0.0002], ["Si", 0.8339, 0.6631, 0.0005], ["Si", 0.831, 0.1647, 0.0011], ["C", 0.167, 0.6653, 0.0141], ["C", 0.3348, 0.0035, 0.0129], ["C", 0.1612, 0.1639, 0.0126], ["C", 0.3331, 0.4983, 0.0135], ["C", 0.5002, 0.8343, 0.0126], ["C", 0.498, 0.3315, 0.0137], ["C", 0.665, 0.6644, 0.0121], ["C", 0.8327, 0.9983, 0.0135], ["C", 0.6649, 0.1669, 0.013], ["C", 0.8339, 0.498, 0.013], ["C", 0.0017, 0.8298, 0.0131], ["C", 0.9988, 0.3316, 0.013], ["Si", 0.1664, 0.6663, 0.0533], ["Si", 0.3341, 0.0014, 0.0527], ["Si", 0.1653, 0.166, 0.0525], ["Si", 0.3334, 0.4994, 0.053], ["Si", 0.5002, 0.8337, 0.0528], ["Si", 0.4994, 0.3327, 0.0529], ["Si", 0.6659, 0.666, 0.0525], ["Si", 0.8335, 0.9997, 0.053], ["Si", 0.6656, 0.1666, 0.0528], ["Si", 0.8336, 0.4997, 0.0529], ["Si", 0.0005, 0.8326, 0.0528], ["Si", 1.0, 0.3328, 0.0529], ["C", 0.1667, 0.5, 0.0661], ["C", 0.3333, 0.8333, 0.0661], ["C", 0.1667, 1.0, 0.0661], ["C", 0.3333, 0.3333, 0.0661], ["C", 0.5, 0.6667, 0.0661], ["C", 0.5, 0.1667, 0.0661], ["C", 0.6667, 0.5, 0.0661], ["C", 0.8333, 0.8333, 0.0661], ["C", 0.6667, 1.0, 0.0661], ["C", 0.8333, 0.3333, 0.0661], ["C", 0.0, 0.6667, 0.0661], ["C", 0.0, 0.1667, 0.0661], ["Si", 0.1667, 0.5, 0.1059], ["Si", 0.3333, 0.8333, 0.1059], ["Si", 0.1667, 1.0, 0.1059], ["Si", 0.3333, 0.3333, 0.1059], ["Si", 0.5, 0.6667, 0.1059], ["Si", 0.5, 0.1667, 0.1059], ["Si", 0.6667, 0.5, 0.1059], ["Si", 0.8333, 0.8333, 0.1059], ["Si", 0.6667, 1.0, 0.1059], ["Si", 0.8333, 0.3333, 0.1059], ["Si", 0.0, 0.6667, 0.1059], ["Si", 0.0, 0.1667, 0.1059], ["C", 0.1667, 0.6667, 0.1191], ["C", 0.3333, 0.0, 0.1191], ["C", 0.1667, 0.1667, 0.1191], ["C", 0.3333, 0.5, 0.1191], ["C", 0.5, 0.8333, 0.1191], ["C", 0.5, 0.3333, 0.1191], ["C", 0.6667, 0.6667, 0.1191], ["C", 0.8333, 0.0, 0.1191], ["C", 0.6667, 0.1667, 0.1191], ["C", 0.8333, 0.5, 0.1191], ["C", 0.0, 0.8333, 0.1191], ["C", 0.0, 0.3333, 0.1191], ["Si", 0.1667, 0.6667, 0.1588], ["Si", 0.3333, 0.0, 0.1588], ["Si", 0.1667, 0.1667, 0.1588], ["Si", 0.3333, 0.5, 0.1588], ["Si", 0.5, 0.8333, 0.1588], ["Si", 0.5, 0.3333, 0.1588], ["Si", 0.6667, 0.6667, 0.1588], ["Si", 0.8333, 0.0, 0.1588], ["Si", 0.6667, 0.1667, 0.1588], ["Si", 0.8333, 0.5, 0.1588], ["Si", 0.0, 0.8333, 0.1588], ["Si", 0.0, 0.3333, 0.1588], ["C", 1.0, 0.5, 0.1719], ["C", 0.1667, 0.8333, 0.1719], ["C", 0.0, 0.0, 0.1719], ["C", 0.1667, 0.3333, 0.1719], ["C", 0.3333, 0.6667, 0.1719], ["C", 0.3333, 0.1667, 0.1719], ["C", 0.5, 0.5, 0.1719], ["C", 0.6667, 0.8333, 0.1719], ["C", 0.5, 1.0, 0.1719], ["C", 0.6667, 0.3333, 0.1719], ["C", 0.8333, 0.6667, 0.1719], ["C", 0.8333, 0.1667, 0.1719], ["Si", 1.0, 0.5, 0.2117], ["Si", 0.1667, 0.8333, 0.2117], ["Si", 0.0, 0.0, 0.2117], ["Si", 0.1667, 0.3333, 0.2117], ["Si", 0.3333, 0.6667, 0.2117], ["Si", 0.3333, 0.1667, 0.2117], ["Si", 0.5, 0.5, 0.2117], ["Si", 0.6667, 0.8333, 0.2117], ["Si", 0.5, 1.0, 0.2117], ["Si", 0.6667, 0.3333, 0.2117], ["Si", 0.8333, 0.6667, 0.2117], ["Si", 0.8333, 0.1667, 0.2117], ["C", 0.1667, 0.6667, 0.225], ["C", 0.3333, 0.0, 0.225], ["C", 0.1667, 0.1667, 0.225], ["C", 0.3333, 0.5, 0.225], ["C", 0.5, 0.8333, 0.225], ["C", 0.5, 0.3333, 0.225], ["C", 0.6667, 0.6667, 0.225], ["C", 0.8333, 0.0, 0.225], ["C", 0.6667, 0.1667, 0.225], ["C", 0.8333, 0.5, 0.225], ["C", 0.0, 0.8333, 0.225], ["C", 0.0, 0.3333, 0.225], ["H", 0.1667, 0.6667, 0.2475], ["H", 0.3333, 0.0, 0.2475], ["H", 0.1667, 0.1667, 0.2475], ["H", 0.3333, 0.5, 0.2475], ["H", 0.5, 0.8333, 0.2475], ["H", 0.5, 0.3333, 0.2475], ["H", 0.6667, 0.6667, 0.2475], ["H", 0.8333, 0.0, 0.2475], ["H", 0.6667, 0.1667, 0.2475], ["H", 0.8333, 0.5, 0.2475], ["H", 0.0, 0.8333, 0.2475], ["H", 0.0, 0.3333, 0.2475], ["O", 0.6628, 0.6354, 0.9254], ["O", 0.1993, 0.5903, 0.7565], ["O", 0.4993, 0.0243, 0.6117], ["O", 0.8508, 0.1571, 0.8209], ["Ta", 0.5532, 0.976, 0.8771], ["O", 0.6936, 0.344, 0.6094], ["O", 0.929, 0.0473, 0.7242], ["O", 0.2516, 0.6692, 0.8131], ["Ta", 0.6855, 0.0224, 0.9391], ["Ta", 0.8232, 0.8266, 0.6348], ["Ta", 0.8133, 0.3221, 0.8249], ["O", 0.8633, 0.8786, 0.8436], ["O", 0.9902, 0.5202, 0.6102], ["Al", 0.1402, 0.5273, 0.7905], ["Ta", 0.768, 0.6004, 0.692], ["O", 0.3938, 0.1952, 0.8609], ["O", 0.2532, 0.2817, 0.7208], ["O", 0.959, 0.4528, 0.8017], ["O", 0.4176, 0.8344, 0.8556], ["O", 0.2191, 0.3539, 0.8557], ["O", 0.8644, 0.0081, 0.6513], ["O", 0.6763, 0.8444, 0.9649], ["O", 0.7659, 0.439, 0.9114], ["O", 0.7761, 0.7352, 0.7215], ["Ta", 0.1501, 0.8142, 0.6919], ["O", 0.4555, 0.3161, 0.9193], ["O", 0.4338, 0.8359, 0.772], ["O", 0.7083, 0.9382, 0.8742], ["O", 0.0483, 0.2219, 0.6819], ["O", 0.2046, 0.8384, 0.9673], ["O", 0.6613, 0.3461, 0.9659], ["O", 0.3809, 0.2719, 0.8071], ["Ta", 0.1369, 0.3283, 0.8915], ["O", 0.863, 0.1978, 0.6126], ["O", 0.0536, 0.0926, 0.8121], ["O", 0.804, 0.4847, 0.6641], ["O", 0.2893, 0.6367, 0.6122], ["O", 0.4812, 0.4703, 0.9649], ["O", 0.2879, 0.4725, 0.9186], ["Ta", 0.3967, 0.4654, 0.7112], ["O", 0.325, 0.9872, 0.658], ["O", 0.4539, 0.5802, 0.7446], ["Ta", 0.3708, 0.7119, 0.7376], ["Ta", 0.9003, 0.953, 0.8805], ["O", 0.7254, 0.1618, 0.9112], ["O", 0.9714, 0.9553, 0.9659], ["O", 0.5914, 0.8653, 0.7272], ["O", 0.1541, 0.6982, 0.6616], ["O", 0.6092, 0.1331, 0.8534], ["O", 0.1765, 0.3197, 0.6125], ["O", 0.3161, 0.181, 0.9657], ["O", 0.1857, 0.3896, 0.7959], ["O", 0.2147, 0.7012, 0.9199], ["O", 0.1392, 0.9844, 0.7012], ["Ta", 0.3239, 0.8925, 0.934], ["O", 0.9662, 0.6704, 0.7048], ["O", 0.9159, 0.8205, 0.9059], ["O", 0.3819, 0.4406, 0.6681], ["Ta", 0.7676, 0.8877, 0.7375], ["O", 0.0053, 0.9921, 0.6097], ["Al", 0.141, 0.582, 0.6349], ["Ta", 0.5037, 0.2075, 0.8251], ["O", 0.8138, 0.1527, 0.9668], ["O", 0.0213, 0.5019, 0.9661], ["O", 0.3787, 0.9993, 0.8153], ["O", 0.3281, 0.5939, 0.7025], ["O", 0.5097, 0.8845, 0.9191], ["O", 0.6161, 0.8789, 0.8164], ["Ta", 0.1787, 0.9789, 0.6345], ["O", 0.6815, 0.8293, 0.6109], ["O", 0.0236, 0.4016, 0.9117], ["O", 0.2831, 0.8137, 0.7167], ["O", 0.4903, 0.4801, 0.61], ["O", 0.1838, 0.1584, 0.6496], ["Ta", 0.8266, 0.8082, 0.9408], ["O", 0.01, 0.8508, 0.6539], ["O", 0.1138, 0.0287, 0.8746], ["O", 0.5861, 0.4678, 0.7061], ["Al", 0.0989, 0.1265, 0.7065], ["O", 0.8924, 0.3622, 0.8622], ["Ta", 0.3747, 0.3364, 0.6373], ["O", 0.3273, 0.6589, 0.9667], ["Ta", 0.2103, 0.2685, 0.8185], ["O", 0.195, 0.2165, 0.9145], ["O", 0.4222, 0.0323, 0.9], ["O", 0.836, 0.6912, 0.6094], ["Al", 0.506, 0.1085, 0.6436], ["O", 0.9683, 0.1585, 0.8834], ["Ta", 0.0173, 0.1995, 0.6442], ["Ta", 0.8185, 0.973, 0.814], ["O", 0.1791, 0.3529, 0.965], ["O", 0.72, 0.6967, 0.6647], ["Ta", 0.2909, 0.1176, 0.8942], ["O", 0.203, 0.9625, 0.9224], ["O", 0.6864, 0.1844, 0.6562], ["O", 0.3162, 0.1499, 0.6081], ["O", 0.6759, 0.3876, 0.8345], ["Al", 0.8425, 0.341, 0.8972], ["Ta", 0.4178, 0.8473, 0.8111], ["Ta", 0.1774, 0.5353, 0.9413], ["O", 0.0174, 0.3917, 0.6493], ["Al", 0.3184, 0.3252, 0.9451], ["O", 0.1693, 0.8451, 0.6075], ["Ta", 0.6365, 0.4511, 0.9352], ["Ta", 0.8183, 0.3558, 0.6392], ["O", 0.5034, 0.0002, 0.964], ["O", 0.8257, 0.6563, 0.9656], ["O", 0.8136, 0.9679, 0.9218], ["O", 0.6439, 0.2013, 0.8004], ["O", 0.8094, 0.9063, 0.7767], ["O", 0.4897, 0.2664, 0.6496]]}, "definitions": "The barrier for holes is the channel's valence edge less the insulator's, and that for electrons is the insulator's conduction edge less the channel's. By our own rule, the glass's valence edge passes over one filled level for every 20 anions, which in oxides usually puts it 0.2 to 0.7 eV under the highest, and with nitrogen can put it further. Its conduction edge passes over up to as many empty levels that are spread over fewer than ten atoms.", "run_times": ["r²SCAN and HSE06 on the channel's crystal (8 atoms): 8 s on 16 vCPUs (Intel Xeon).", "melt, quench and vibrations of the glass with PET-MAD, 6 runs (99 atoms): 953 to 1,958 s each on 4 vCPUs (AMD EPYC, Intel Xeon).", "r²SCAN relaxation of the glass in the DFT code, 6 runs (99 atoms): 158 to 726 s each on 16 vCPUs (AMD EPYC, Intel Xeon).", "levels of the glass in the DFT code, once with HSE06 and twice with dielectric-dependent PBE0, 6 runs (99 atoms): 234 to 569 s each on 16 vCPUs (AMD EPYC, Intel Xeon).", "melt and quench of the insulator on the channel with PET-MAD, 10 runs (279 atoms): 725 to 3,157 s each on 16 vCPUs (AMD EPYC, Intel Xeon).", "r²SCAN relaxation of the stack in the DFT code, 10 runs (375 atoms): 165 to 939 s each on 16 vCPUs (AMD EPYC, Intel Xeon)."]}